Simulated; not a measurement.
{"formula": "CsHg", "space_group": "P-1", "property": "surface energy and work function", "of": {"face": "(0 1 0)", "termination": "Cs, with Hg at 0.70 Å beneath it as cut"}, "method": {"name": "r²SCAN on a slab", "program": "dft", "known_error": "In our r²SCAN tests, work functions were 0.2 eV too low on average and up to 0.7 (37 faces of 16 crystals), and five elements' mean surface energies within 21% of measurement; compounds' are untested."}, "notes": ["The surface stress is rough: in our test on one face of a metal, it went from 0.8 to 1.9 N/m with the mesh and the thickness.", "The cut breaks 11.0 Cs–Hg (3.99 to 4.26 Å) and 9.2 Cs–Cs (4.59 to 4.86 Å) bonds per nm², for the two new faces together.", "The slab is bare and stoichiometric. A learned potential (PET-OMat) chose its cut and starting positions, from which r²SCAN relaxed it. A reconstruction may have been missed, and no other thickness was tried.", "The values leave out spin–orbit coupling."], "caution": "Some of these results are doubtful; see the notes after them.", "values": {"surface_energy_J_per_m2": 0.13, "work_function_eV": 1.91, "tensile_surface_stress_averaged_over_directions_N_per_m": 0.2, "outer_atoms_move_out_from_slab_middle_A": {"Cs": 0.01}}, "structure": {"cell": {"a": 7.294, "b": 7.6, "c": 7.683, "alpha": 107.99, "beta": 103.9, "gamma": 91.89}, "sites": [["Cs", "2i", 0.1894, 0.2862, 0.1375], ["Cs", "2i", 0.2573, 0.8401, 0.5538], ["Hg", "2i", 0.3128, 0.3953, 0.7139], ["Hg", "2i", 0.3632, 0.743, 0.0545]], "relaxed_in": "r²SCAN", "starting_structure": "a calculated one from the Materials Project", "slab": {"atoms": 16, "thickness_A": 14.4, "surface_cell": {"a": 7.29, "b": 7.68, "gamma": 76.1}}}, "ground_state": {"method": "r²SCAN", "program": "dft", "energy_above_hull_meV_per_atom": 0, "magnetic_order": "none"}, "notes_on_the_results": {"notes": ["The surface energy is so low that long-range dispersion forces, which r²SCAN lacks, may add much to it.", "The atoms of so soft a crystal can stay where the learned potential left them, with forces under the limit, so the outer atoms' moves are unsure.", "Another cut of this face gives 0.22 J/m²."]}, "run_times": {"this_property": ["The learned potential PET-OMat, first guess at the structure, which DFT may not use (8 atoms): 10 s on 4 vCPUs (AMD EPYC).", "The learned potential PET-OMat, screening and relaxations of candidate slabs, 3 runs (at most 112 atoms): from 36 s (1 face) to 2.4 min (15 faces) on 16 vCPUs (Intel Xeon), summing to 3.6 min.", "r²SCAN relaxation in a fixed cell, 6 runs (16 atoms, 25 k-points, cell with vacuum): from 33 s (5 steps) to 58 s (9 steps) on 16 vCPUs (AMD EPYC), summing to 4.0 min.", "r²SCAN single point, 9 runs: from 33 s to 45 s (both of those: 16 atoms, 64 k-points, cell with vacuum) on 16 vCPUs (AMD EPYC), summing to 5.9 min.", "Together these used 3.6 vCPU-hours.", "These runs were for 6 cuts of its faces together."]}}